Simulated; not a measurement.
{"formula": "Ru5Rh4", "space_group": "I4/mmm", "property": "relaxed structure and formation energy", "method": {"name": "r²SCAN", "program": "dft", "known_error": "On alloys and other crystals with few anions or none in our tests, it missed measured formation enthalpies by 0.05 eV per atom and volumes by 1.5% on average. Its competing phases and elements may have used any of our builds. Put on one zero, their energies agreed within 0.13 meV per atom in nine of ten, but about one magnetic run in fifty ended in another state."}, "notes": ["A learned potential took the relaxation's first steps, and DFT finished it. No distortion of lower symmetry was looked for, except any that an order of spins or orbitals brings, so the crystal may be unstable against one.", "The hull is built from a list of measured and predicted phases of these elements, in the same method. Most of those were relaxed by a learned potential and then loosely by DFT, which in a few left the potential's cell as it was.", "In our tests the cohesive energies of 22 transition metals missed by 0.4 eV per atom on average, and a compound carries its elements' errors in proportion.", "The states at the Fermi level are averaged over about 0.1 eV.", "A label such as Ru1 counts that element's sites, in the structure's order.", "The formation energy is relative to hcp Ru and fcc Rh.", "Our list of phases has no other structure of this formula, so none was compared."], "structure": {"cell": {"a": 8.038, "c": 3.791}, "sites": [["Ru", "2a", 0, 0, 0], ["Ru", "8h", 0.3354, 0.3354, 0], ["Rh", "8i", 0.3288, 0, 0]], "relaxed_in": "r²SCAN", "before_relaxation": {"source": "a calculated one from the Alexandria database", "space_group": "I4/mmm", "cell": {"a": 8.134, "c": 3.822}, "sites": [["Ru", "2a", 0, 0, 0], ["Ru", "8h", 0.3357, 0.3357, 0], ["Rh", "8i", 0.3285, 0, 0]]}}, "values": {"formation_energy_eV_per_atom": 0.034, "energy_above_hull_meV_per_atom": 42, "cohesive_energy_eV_per_atom": 5.88, "band_gap_eV": 0.0, "states_at_fermi_level_per_eV_per_atom": 0.87, "unenhanced_sommerfeld_coefficient_mJ_per_K2_per_mol_of_atoms": 2.05, "density_g_per_cm3": 12.43, "volume_Å3_per_atom": 13.61, "magnetic_order": "none", "dimensions_of_bonding": 3, "is_polar": false, "nearest_neighbours_Å": {"Ru–Rh": 2.64, "Ru–Ru": 2.65}, "neighbours": {"Ru1": "4 Rh at 2.64 Å and 8 Ru at 2.66 Å [cuboctahedron]", "Ru2": "6 Ru (2 at 2.65, 2 at 2.66 and 2 at 2.71 Å) and 6 Rh (4 at 2.66 and 2 at 2.70 Å) [cuboctahedron]", "Rh": "7 Ru (1 at 2.64, 4 at 2.66 and 2 at 2.70 Å) and 5 Rh (4 at 2.72 and 1 at 2.75 Å) [cuboctahedron]"}, "lowest_mixture_of_other_formulas": [{"formula": "RuRh", "space_group": "P-3m1", "share_of_atoms": 0.667, "formation_energy_eV_per_atom": -0.008, "structure_is_from": "Alexandria"}, {"formula": "Ru2Rh", "space_group": "Cmcm", "share_of_atoms": 0.333, "formation_energy_eV_per_atom": -0.008, "structure_is_from": "Alexandria"}], "energy_above_that_mixture_meV_per_atom": 42}, "notes_on_the_results": {"notes": ["No lower state came from starting with parallel or opposed spins."]}, "run_times": {"relaxation_and_ground_state": ["The learned potential PET-MAD, first guess at the structure, which DFT may not use (9 atoms): 11 s on 4 vCPUs (AMD EPYC).", "r²SCAN single point, 16 runs: from 4 s (9 atoms, 320 k-points, light settings) to 43 s (18 atoms, 160 k-points, spin-polarised, light settings) on 4 vCPUs, summing to 4.9 min.", "r²SCAN single point (9 atoms, 320 k-points, spin-polarised, light settings): 19 s on 16 vCPUs (AMD EPYC).", "r²SCAN relaxation (9 atoms, 320 k-points, 5 steps): 18 s on 4 vCPUs (Intel Xeon Platinum 8488C).", "r²SCAN single point with band energies (9 atoms, 375 k-points, bands at 159 k-points): 12 s on 4 vCPUs (AMD EPYC 9R45).", "Together these used 28 vCPU-minutes."]}}